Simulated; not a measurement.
{"formula": "LuNi2B2C", "space_group": "I4/mmm", "property": "the elastic constants, and the bulk, shear and Young's moduli", "method": {"name": "small strains, starting from the crystal as relaxed in r²SCAN", "program": "our DFT code", "run_in": "r²SCAN", "as_run": ["Our DFT code strained the relaxed crystal, in r²SCAN."], "in_general": "The cell is strained slightly along each independent direction, its atoms are relaxed, and the elastic constants are read from the stresses, in the ground state's own method and magnetic order. The moduli are Hill's means for a dense polycrystal at 0 K. They say how a perfect crystal gives at first, and nothing of when it yields or breaks. Our DFT code, VASP or ABINIT gives the forces and stresses, and our own scripts fit the constants to them. Outside our DFT code they also relax the atoms, and they correct VASP's stress for its cutoff."}, "notes": ["Our DFT code strained the relaxed crystal, in r²SCAN."], "values": {"bulk_modulus_in_GPa": 204, "shear_modulus_in_GPa": 84, "Young's_modulus_in_GPa": 221}, "structure": {"cell": {"a": 3.439, "c": 10.551}, "sites": [["Lu", "2a", 0, 0, 0], ["Ni", "4d", 0, 0.5, 0.25], ["B", "4e", 0, 0, 0.359], ["C", "2b", 0, 0, 0.5]], "relaxed_in": "r²SCAN", "starting_structure": "a calculated one from the Materials Project"}, "notes_on_the_results": {"notes": ["Elastic constants in GPa (atoms relaxed under strains of about 2%, x along a and y in the plane of a and b): C₁₁ = 305, C₁₂ = 173, C₁₃ = 135, C₃₃ = 337, C₄₄ = 61.8, C₆₆ = 156.", "A polycrystal, by Hill's mean: bulk modulus 204 GPa, shear modulus 83.9 GPa, Young's modulus 221 GPa, Poisson's ratio 0.32."]}, "run_times": {"this_calculation": ["Our DFT code, r²SCAN relaxation in a fixed cell for the elastic constants, 4 runs (6 atoms, 20×20×20 k-mesh): from 80 s (5 steps) to 2.4 min (4 steps) on 16 vCPUs (AMD EPYC), summing to 7.3 min."]}}